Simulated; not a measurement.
{"formula": "CuNiF5", "space_group": "Immm", "property": "band gap", "method": {"name": "HSE06, without phonons or spin–orbit coupling", "program": "dft", "known_error": "In our tests on 44 magnetic insulators of 3d metals, HSE06 missed the measured gap, mostly an edge of absorption, by 0.7 eV on average, and was usually too wide."}, "notes": ["Whether the gap is direct is judged in the zone of the magnetic cell, which is twice as large as the crystal's primitive cell and folds its bands.", "Excitations within a partly filled d shell can absorb light far below this gap.", "The remaining notes are on the crystal's structure and ground state.", "r²SCAN+U can choose the wrong magnetic order, or give one to a crystal that really has none."], "caution": "The crystal's structure or ground state is in some doubt; see the notes after the results.", "values": {"band_gap_eV": 2.57, "gap_type": "direct", "least_direct_gap_eV": 2.57, "sizes_of_the_largest_moments_within_atomic_spheres_μB": {"Ni": 1.71, "Cu": 1.27, "F": 0.11}}, "structure": {"cell": {"a": 3.607, "b": 6.17, "c": 7.53}, "sites": [["Cu", "2a", 0, 0, 0], ["Ni", "2c", 0.5, 0.5, 0], ["F", "2b", 0, 0.5, 0.5], ["F", "4g", 0, 0.3079, 0], ["F", "4i", 0, 0, 0.2492]], "relaxed_in": "r²SCAN+U (U = 2.4 eV on Ni)", "starting_structure": "a calculated one from the Alexandria database"}, "ground_state": {"method": "r²SCAN+U", "program": "dft", "energy_above_hull_meV_per_atom": 78, "band_gap_eV": 1.48, "magnetic_order": "antiferromagnetic"}, "notes_on_the_results": {"notes": ["The remaining notes are on the crystal's structure and ground state.", "In its magnetic order, a distortion strains the crystal by up to 0.3% and shifts atoms by up to 0.02 Å, which is averaged out in the structure that is given."]}, "run_times": {"this_property": ["HSE06 single point with band energies (14 atoms, 45 k-points, bands at 7 k-points, spin-polarised): 30 s on 16 vCPUs (AMD EPYC)."]}}